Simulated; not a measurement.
{"formula": "Bi3ScO6", "space_group": "R-3", "property": "point defect", "of": {"defect": "Cl on O's site", "site": ["O", "18f", 0.0533, 0.1965, 0.3928]}, "method": {"name": "r²SCAN supercell at one k-point, searched from several starting structures in PBEsol, corrected for its size, and set against HSE06's band edges", "program": "VASP 6.6.1, with our DFT code for the band edges and the permittivity, and pydefect 0.10.1 for the correction"}, "notes": ["Charges from +1 to −1 were calculated, in a supercell of 60 atoms whose images lie 10.2 Å apart. There, at one mean-value k-point, away from Γ, VASP relaxed twelve defect structures with PBEsol, and then, with r²SCAN, the best at each charge that the defect held. A relaxation stops, often at its first step in the second functional, once it is predicted to gain under 4 meV more in the first or 8 meV in the second, and that gain is counted. One that runs out of steps may have up to 50 meV left. The size correction (after Kumagai and Oba) uses a static permittivity of 19 to 36 by axis. Of two sites it is on the one that is lowest at a charge of +1, by 0.08 eV in PBEsol. Its other charges were started only there, and on another site its levels may differ.", "Only the nearest neighbours are listed, so longer bonds may be left out. In such a compound of Bi, HSE06's gap may be too wide as well as too narrow, and the levels' depths err with it. The edges' error also passes into the formation energies of charged states, and of those with a shallow or localised carrier.", "The remaining notes are on the crystal's structure and ground state.", "With spin–orbit coupling a gap in r²SCAN is usually too narrow, so it needn't be nearer the real one than the gap without."], "caution": "Some of these results are doubtful; see the notes after them.", "structure": {"cell": {"a": 10.219, "c": 10.647}, "sites": [["Bi", "18f", 0.0488, 0.2577, 0.2023], ["Sc", "3a", 0, 0, 0], ["Sc", "3b", 0, 0, 0.5], ["O", "18f", 0.0213, 0.1723, 0.8767], ["O", "18f", 0.0533, 0.1965, 0.3928]], "relaxed_in": "r²SCAN", "starting_structure": "a calculated one from the Alexandria database"}, "values": {"host_band_gap_eV": 3.46, "stable_charges": [1, -1], "transition_levels": [{"charges": "+1/-1", "above_valence_band_eV": 2.56, "below_conduction_band_eV": 0.9}], "formation_energy_with_fermi_level_at_valence_band_top_eV": {"+1": -0.04, "-1": 5.09}, "formation_energy_with_fermi_level_in_mid_gap_eV": 1.69, "growth_for_these_energies": {"favours_the_defect": "most", "chemical_potentials_from_elements_at_0_K_eV": {"Cl": -2.27, "O": -2.14}, "in_equilibrium_with": ["the phases into which the crystal would decompose, in its place", "elemental Bi", "solid Bi₂O₃ from the Materials Project", "solid Bi₂₄O₃₁Cl₁₀ from the Materials Project"]}}, "ground_state": {"method": "r²SCAN", "program": "our DFT code", "energy_above_hull_meV_per_atom": 59, "magnetic_order": "none"}, "notes_on_the_results": {"notes": ["Aligned by the mean electrostatic potential, HSE06's valence-band top lies 0.45 eV below r²SCAN's, and its conduction-band bottom 0.22 eV above r²SCAN's, whose gap is 2.79 eV with the supercell's settings. These values leave out spin–orbit coupling, which narrows the ground state's gap by 0.24 eV. Unless it is said below, a deep level stays put while those edges move, so its depth changes by that edge's shift.", "The level (+1/−1) takes more than one electron at once (negative U), and there the charge 0 lies 0.16 eV higher with its electron self-trapped (and its self-interaction taken out).", "At a charge of +1, it has 1 Sc at 2.52 Å, 3 Bi at 2.65 to 2.97 Å and 2 O at 3.02 Å, where O had 3 Bi at 2.13 to 2.84 Å, 1 Sc at 2.13 Å and 2 O at 2.91 to 3.12 Å, and lies 0.5 Å off the site. At a charge of −1, it has 1 Sc at 2.48 Å and 2 Bi at 2.82 to 2.92 Å, where O had 2 Bi at 2.13 to 2.40 Å and 1 Sc at 2.13 Å, and lies 0.4 Å off the site, and one Bi atom has moved 0.9 Å away from the defect's site.", "These energies put the crystal 59 meV per atom above its competing phases of other formulas, so it is taken as level with them, which narrows the chemical potentials' range or fixes them.", "The following capture's numbers are only for information, and aren't settled, since one of its two states is never stable. At a charge of 0 the defect can capture a hole from the valence-band top, which frees 2.72 eV. The atoms then move, by 7.7 amu^½ Å in mass-weighted distance, and give 1.22 eV to phonons, so the emission peaks at 1.50 eV. Of that relaxation, 0.29 eV is the correction for the cell's size, mostly for the ions' polarisation beyond it. The motion and its forces are only those within the cell. By the forces that set off that motion, the phonons' mean energy is 35 meV, and so the Huang–Rhys factor is 35. That makes the band 0.49 eV wide at half its height in the cold, and 0.63 eV at 300 K. The two states' parabolas cross 0.46 eV up, which is the classical barrier to capture without light. Any error in HSE06's gap passes into these energies. This capture is at the level (+1/0), 2.72 eV above the valence-band top and 0.74 eV below the conduction-band bottom. That isn't among the levels above, since the state at a charge of 0 misses being stable by 0.16 eV where it comes nearest. In that state the electron traps itself. 57% of its orbital is on one Bi, with 7% on one O nearby. The Bi's 4 bonds to O, of 2.17 to 2.65 Å, lengthen by between 0.01 and 0.23 Å, and its bond to Cl, of 2.97 Å, lengthens by 0.31 Å. The Bi moves 0.35 Å relative to those neighbours.", "With the Fermi level at the valence-band top, the formation energy is 2.69 eV at a charge of 0. By these runs that charge is never stable.", "Cl₂ and O₂ are taken as no richer than at 1000 K and 1 bar, and all else is at 0 K. With the Fermi level less than 0.04 eV above the valence-band top its energy is below zero, so it would form until it had pushed the Fermi level back. No growth is in equilibrium with so unstable a crystal. Its own atoms' chemical potentials are on average 0.06 eV higher than those that are used, and one element's may be many times that, which would shift the formation energies, but not the levels.", "The remaining notes are on the crystal's structure and ground state.", "Without spin–orbit coupling, a wide gap in r²SCAN of an oxide of Bi is typically within about 10% of the measured edge of absorption."], "on_the_method": {"known_error": "Twenty donors' levels were 0.15 eV from measured ones on average, but the seven deeper than 0.1 eV were 0.4 off and the worst 1.4; formation energies were 0.5 eV off for Schottky and Frenkel pairs, nearly all in halides, and a like calculation of neutral oxygen vacancies was 0.8 eV off."}}, "run_times": {"this_property": ["Our DFT code, r²SCAN single point (20 atoms, 54 k-points): 15 s on 4 vCPUs (Intel Xeon 6975P-C).", "Our DFT code, HSE06 single point with band energies (20 atoms, 54 k-points, bands at 1 k-point): 1.8 min on 16 vCPUs (AMD EPYC).", "Our DFT code, r²SCAN single point with band energies (20 atoms, 81 k-points, bands at 4 k-points): 17 s on 4 vCPUs (AMD EPYC).", "Our DFT code, r²SCAN DFPT Γ-point phonons, permittivity and Born charges with their ground state (20 atoms, 54 k-points, further k-points of its own for the field's response): 67 s on 16 vCPUs (AMD EPYC).", "pydefect, finite-size charge corrections, 17 runs: 2 to 4 s each on 4 vCPUs (AMD EPYC), summing to 49 s.", "Its runs, timed or not, include those on the perfect crystal, and any on an element, but not those behind its hull of competing phases."]}}